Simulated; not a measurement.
{"step": "HCOOH* → HCO* + OH*", "face": "Pt(111)", "about": "Part of a network of reactions for the thermal atomic layer deposition of Pt on itself. The slab was cut from the crystal at rev-vdW-DF2's lattice (a = 3.954 Å), and is 6.8 Å thick, with its lowest 50% of atoms held. In rev-vdW-DF2's tests of this slab with Cl, CO and an adatom, a finer k-mesh than the energies' moved an energy of adsorption by up to 0.02 eV (1.5%), a wider cell (where the site was the same) by 0.03 eV (1.7%), and more held layers by 0.04 eV (2.7%), where the percentages are of those energies' mean size.", "method": "Plane-wave PAW DFT in our DFT code. rev-vdW-DF2 made the structures and vibrations, from starts that learned potentials proposed, and r²SCAN+rVV10, optB88-vdW and RPBE are single points on those structures. optB88-vdW is close kin to rev-vdW-DF2, so their agreement shows little, and RPBE has no dispersion, so it binds large fragments too weakly. A star marks what is adsorbed. Each fragment is alone in its cell on a clean face, where a film that grows is crowded and rough. Energies are electronic, with no zero-point energy unless they say so. The slab is Pt76, with its lowest 38 atoms held, in a cell of 1.29 nm² by 25 Å, with a dipole correction. Its k-mesh is 2×2 shifted for structures and 3×3 shifted for energies, which are extrapolated from a Gaussian smearing of 0.2 eV. Each energy had a search for lower electronic states. rev-vdW-DF2's also tested for a magnet, and the other methods have spin only where it found one. Wavenumbers are with the slab held still, so by the reduced mass the stretch of a bond to one of its atoms is too low, by up to about half where that atom is much the lighter. Reactants and products are each at their lowest found, and apart, from runs that aren't among those timed here. Free molecules and solids were relaxed in rev-vdW-DF2 too, in cells and meshes of their own, and each method has one cutoff for them and the slab. Atoms count as bonded within 1.22 times the sum of their covalent radii plus 0.1 Å, and hollows of different stacking aren't told apart.", "search": "The learned potential PET-MAD began 18 scans and 40 guesses with the bonds half made, and refined the lowest, which it also tried at 24 other places. Another learned potential climbed from 32 copies of the lowest tops. DFT tried 2 of the lowest paths, and a lower one may exist. Moves between sites and conformers are taken to be faster than the step. One calculator jumped between all these structures, which is the likely cause of any warning on its trajectory's energy.", "known_errors": ["Against 15 barriers of small molecules on Ru, Rh, Ir and NiAl, derived from measurements (three are those of functionals that match molecular beams, one of them RPBE), the mean absolute error was 0.41 eV (46% of the mean size) in rev-vdW-DF2, 0.50 (55%) in r²SCAN+rVV10, 0.35 (39%) in optB88-vdW and 0.16 (18%) in RPBE. On average rev-vdW-DF2 put the 7 from the gas 0.56 eV (77%) too low, the 5 splittings on the surface 0.29 eV (31%) too low and the 3 recombinations 0.28 eV (22%) too high. In rev-vdW-DF2, 29 differences between them of over 0.2 eV (0.87 on average) were 58% off, and 86% had the right sign. So rev-vdW-DF2 missed our pass mark (0.2 eV and 25%, with differences under 50% off and 85% right in sign). RPBE met it. Trends between faces are barely tested. No measured case had a halogen, a precursor or a large ligand, or was on Mo or a silicide.", "A random 162 steps were searched again on PET-MAD alone, about three times as hard and from another seed. In rev-vdW-DF2 its top was over 0.1 eV lower (about 14% of a typical barrier) in 24, and that much higher in 11. Only 10 of the lower ones were converged saddles that lead to the products, and those were at most 0.5 eV lower.", "As a test of the program alone, VASP made r²SCAN+rVV10 single points on the same structures for 1099 steps of smaller fragments without spin. Its barriers differed from our DFT code's by a mean 0.004 eV (0.6% of their mean size), and by at most 0.03."], "outcome": "The top is a saddle that was converged on DFT's forces, with a negative curvature along its mode. DFT relaxations from its two sides gave the structures before and after it. Those could stop at 0.05 eV/Å, so either may be a shelf and no true minimum.", "top_above_the_reactants_eV": {"rev-vdW-DF2": 0.82, "r²SCAN+rVV10": 0.71, "optB88-vdW": 0.84, "RPBE": 1.13, "range": "0.42 eV, 48% of their mean size (0.13 eV without RPBE)"}, "top_above_the_free_molecule_eV": {"rev-vdW-DF2": 0.21, "r²SCAN+rVV10": -0.11, "optB88-vdW": 0.2, "RPBE": 1.16, "range": "1.27 eV, 302% of their mean size (0.32 eV without RPBE)", "signs": "differ"}, "reaction_energy_eV": {"rev-vdW-DF2": 0.68, "r²SCAN+rVV10": 0.58, "optB88-vdW": 0.67, "RPBE": 0.81, "range": "0.23 eV, 34% of their mean size (0.10 eV without RPBE)", "signs": "agree"}, "rates": {"about": "By transition-state theory, at kT/h over the highest in free energy of the top and the two sides, with no tunnelling, diffusion or count of equivalent paths. Where two fragments meet, a constant is per site, and is to be multiplied by both coverages. The adsorbate's atoms vibrate harmonically on a rigid slab, with imaginary modes and those under 50 cm⁻¹ raised to that, which understates the entropy of what is loosely bound.", "°C": [200, 300, 400], "forward": {"rev-vdW-DF2_zero_point_change_to_the_top_eV": -0.04, "rev-vdW-DF2_prefactor_over_the_top_at_300_°C_per_s": "4.3e+11", "log10_rate_constant_per_s": {"rev-vdW-DF2": [3.3, 4.8, 5.8], "r²SCAN+rVV10": [4.5, 5.8, 6.7], "optB88-vdW": [3.1, 4.6, 5.7], "RPBE": [0.1, 2.1, 3.6], "range": [4.4, 3.7, 3.1], "range_without_RPBE": [1.4, 1.2, 1.0]}}, "backward": {"rev-vdW-DF2_zero_point_change_to_the_top_eV": 0.02, "rev-vdW-DF2_prefactor_over_the_top_at_300_°C_per_s": "2.7e+11", "log10_rate_constant_per_s": {"rev-vdW-DF2": [9.7, 10.0, 10.2], "r²SCAN+rVV10": [9.9, 10.1, 10.3], "optB88-vdW": [9.4, 9.8, 10.0], "RPBE": [7.9, 8.5, 8.9], "range": [2.0, 1.6, 1.4], "range_without_RPBE": [0.5, 0.3, 0.3]}}, "from_the_gas": {"about": "Of an ideal gas that is trapped at every collision, and then either leaves or takes this step, on 15 sites a nm².", "collisions_per_site_and_s_at_10_Pa": [12000.0, 11000.0, 10000.0], "log10_chance_per_collision": {"rev-vdW-DF2": [-6.9, -6.5, -6.1], "r²SCAN+rVV10": [-3.5, -3.6, -3.7], "optB88-vdW": [-6.8, -6.4, -6.0], "RPBE": [-17.1, -14.9, -13.3], "range": [13.6, 11.3, 9.6], "range_without_RPBE": [3.4, 2.9, 2.4]}}}, "in_rev-vdW-DF2": {"apart": {"HCOOH*": "O to 1 Pt", "HCO*": "C to 1 Pt", "OH*": "O to 2 Pt"}, "along_the_path": {"before": {"eV_against_the_top_on_the_structures_mesh": -0.23, "parting_C2–O4_Å": 1.48, "bonded": "O to 1 Pt (×2); C to 1 Pt"}, "top": {"eV_against_the_top_on_the_structures_mesh": 0.0, "parting_C2–O4_Å": 2.08, "bonded": "O to 1 Pt (×2); C to 1 Pt"}, "after": {"eV_against_the_top_on_the_structures_mesh": -0.06, "parting_C2–O4_Å": 2.75, "bonded": "O to 1 Pt (×2); C to 1 Pt"}}, "at_the_top": {"bonds_to_the_slab_Å": {"O1–Pt(s)": [2.19], "C2–Pt(s)": [2.0], "O4–Pt(s)": [2.04]}, "own_bonds_Å": {"O1–C2": 1.25, "C2–H3": 1.1, "O4–H5": 0.98}, "bader_charge_e": -0.4, "bader_charges_e": {"O1": -1.02, "C2": 0.86, "H3": 0.13, "O4": -0.9, "H5": 0.54}, "work_function_eV": {"clean": 5.95, "with_it": 5.61}, "d_band_centre_of_the_bonded_atoms_when_clean_eV": -2.18, "largest_move_of_a_slab_atom_Å": 0.18, "wavenumbers_cm-1": "192i 123 163 200 339 374 437 576 602 845 873 1138 1402 2953 3585", "structure_Å": "O1 0.00 0.00 2.09; C2 -1.16 -0.45 1.96; H3 -1.71 -0.83 2.84; O4 -2.24 1.32 2.05; H5 -1.57 1.91 2.46; Pt(s) 0.59 0.50 0.04; Pt(s) -1.74 -1.10 0.17; Pt(s) -2.18 1.72 0.05"}}, "notes": ["No barrier was sought between the gas and its adsorbed state."], "run_times": ["a search for a fragment's poses with the learned potential PET-MAD (81 atoms): 864 s on 16 vCPUs (Intel Xeon).", "a search for a step's saddles with the learned potential PET-MAD (81 atoms): 1,649 s on 16 vCPUs (AMD EPYC).", "rev-vdW-DF2 search for a saddle and its ends in our DFT code, with the learned potential PET-MAD choosing the steps (81 atoms): 1,235 s on 16 vCPUs (Intel Xeon).", "rev-vdW-DF2 relaxation of a slab in our DFT code (76 atoms): 85 s on 16 vCPUs (Intel Xeon).", "rev-vdW-DF2 single point on a slab in our DFT code, with a search for lower electronic states, 3 runs (76 to 81 atoms): 26 to 635 s each on 16 vCPUs (AMD EPYC).", "r²SCAN+rVV10 single point on a slab in our DFT code, with a search for lower electronic states, 2 runs (76 to 81 atoms): 201 to 766 s each on 16 vCPUs (AMD EPYC, Intel Xeon).", "optB88-vdW single point on a slab in our DFT code, with a search for lower electronic states, 2 runs (76 to 81 atoms): 106 to 161 s each on 16 vCPUs (AMD EPYC, Intel Xeon).", "RPBE single point on a slab in our DFT code, with a search for lower electronic states, 2 runs (76 to 81 atoms): 88 to 108 s each on 16 vCPUs (AMD EPYC, Intel Xeon).", "searches for saddles and their ends with a learned potential, and not DFT (81 atoms): 9 s on one shared H100.", "rev-vdW-DF2 force constants of an adsorbate by finite differences in our DFT code (81 atoms): 779 s on 16 vCPUs (AMD EPYC)."]}